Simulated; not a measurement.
{"formula": "Co4Ga3Al", "space_group": "P4/mmm", "property": "phonon-limited electrical resistivity", "method": {"name": "An attempt at harmonic phonons and their coupling to each spin's electrons by linear response in PBEsol, without spin–orbit coupling", "program": "dft", "known_error": "It leaves out magnons and disorder of the spins, and in our tests it gave 0.24 to 0.79 times the measured resistivities of seven magnets that are ordered at 300 K, and Fe's current a polarisation of 21%, against 77% measured in a film (arXiv:2412.20531)."}, "notes": ["It's in PBEsol since we don't run r²SCAN's linear response on magnets.", "The remaining notes are on the crystal's structure and ground state.", "r²SCAN can give a metal moments that are too large, or that the real one lacks, and can choose the wrong order."], "structure": {"cell": {"a": 2.872, "c": 11.195}, "sites": [["Co", "2g", 0, 0, 0.1257], ["Co", "2g", 0, 0, 0.3747], ["Ga", "1c", 0.5, 0.5, 0], ["Ga", "2h", 0.5, 0.5, 0.2513], ["Al", "1d", 0.5, 0.5, 0.5]], "relaxed_in": "r²SCAN", "starting_structure": "a calculated one from the Alexandria database"}, "values": {"resistivity_300K_microohm_cm": null}, "ground_state": {"method": "r²SCAN", "program": "dft", "energy_above_hull_meV_per_atom": 0, "magnetic_order": "antiferromagnetic"}, "notes_on_the_results": {"notes": ["No value is given. PBEsol loses its moments, so the response would be of another state than the ground state's. Either state may be the real one."]}, "run_times": {"this_property": ["PBEsol single point, 3 runs (8 atoms): from 9 s (98 k-points, spin-polarised) to 34 s (864 k-points, spin-polarised) on 4 vCPUs (AMD EPYC), summing to 55 s.", "PBEsol relaxation (8 atoms, 392 k-points, spin-polarised, 7 steps): 37 s on 4 vCPUs (AMD EPYC).", "Together these used 6.1 vCPU-minutes."]}}